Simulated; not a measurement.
{"step": "C2H4* → 2 CH2*", "face": "CoSi₂(110)", "about": "Part of a network of reactions for the thermal atomic layer deposition of CoSi2 on itself. The slab was cut from the crystal at rev-vdW-DF2's lattice (a = 5.349 Å), and is 7.6 Å thick, with its lowest 60% of atoms held and Co and Si outermost. In rev-vdW-DF2 its surface energy is 16% above that of the lowest face that was tried, (111), at chemical potentials midway between those of the film's equilibria with its two neighbouring solids. In rev-vdW-DF2's tests of this slab with Cl, CO and an adatom, a finer k-mesh than the energies' moved an energy of adsorption by up to 0.03 eV (1.8%), a wider cell (where the site was the same) by 0.02 eV (1.3%), and more held layers by 0.03 eV (1.8%), where the percentages are of those energies' mean size.", "method": "Plane-wave PAW DFT in our DFT code. rev-vdW-DF2 made the structures and vibrations, from starts that learned potentials proposed, and r²SCAN+rVV10, optB88-vdW and RPBE are single points on those structures. optB88-vdW is close kin to rev-vdW-DF2, so their agreement shows little, and RPBE has no dispersion, so it binds large fragments too weakly. A star marks what is adsorbed. Each fragment is alone in its cell on a clean face, where a film that grows is crowded and rough. Energies are electronic, with no zero-point energy unless they say so. The slab is Co30Si60, with its lowest 54 atoms held, in a cell of 1.21 nm² by 22.5 Å, with a dipole correction. Its k-mesh is 2×2 shifted for structures and 3×3 shifted for energies, which are extrapolated from a Gaussian smearing of 0.2 eV. Each energy had a search for lower electronic states. rev-vdW-DF2's also tested for a magnet, and the other methods have spin only where it found one. Wavenumbers are with the slab held still, so by the reduced mass the stretch of a bond to one of its atoms is too low, by up to about half where that atom is much the lighter. Reactants and products are each at their lowest found, and apart, from runs that aren't among those timed here. Free molecules and solids were relaxed in rev-vdW-DF2 too, in cells and meshes of their own, and each method has one cutoff for them and the slab. Atoms count as bonded within 1.22 times the sum of their covalent radii plus 0.1 Å, and hollows of different stacking aren't told apart.", "search": "The learned potential PET-MAD began 18 scans and 40 guesses with the bonds half made, and refined the lowest, which it also tried at 24 other places. Another learned potential climbed from 32 copies of the lowest tops. DFT tried 3 of the lowest paths, and a lower one may exist. Moves between sites and conformers are taken to be faster than the step. One calculator jumped between all these structures, which is the likely cause of any warning on its trajectory's energy.", "known_errors": ["Against 15 barriers of small molecules on Ru, Rh, Ir and NiAl, derived from measurements (three are those of functionals that match molecular beams, one of them RPBE), the mean absolute error was 0.41 eV (46% of the mean size) in rev-vdW-DF2, 0.50 (55%) in r²SCAN+rVV10, 0.35 (39%) in optB88-vdW and 0.16 (18%) in RPBE. On average rev-vdW-DF2 put the 7 from the gas 0.56 eV (77%) too low, the 5 splittings on the surface 0.29 eV (31%) too low and the 3 recombinations 0.28 eV (22%) too high. In rev-vdW-DF2, 29 differences between them of over 0.2 eV (0.87 on average) were 58% off, and 86% had the right sign. So rev-vdW-DF2 missed our pass mark (0.2 eV and 25%, with differences under 50% off and 85% right in sign). RPBE met it. Trends between faces are barely tested. No measured case had a halogen, a precursor or a large ligand, or was on Mo or a silicide.", "A random 162 steps were searched again on PET-MAD alone, about three times as hard and from another seed. In rev-vdW-DF2 its top was over 0.1 eV lower (about 14% of a typical barrier) in 24, and that much higher in 11. Only 10 of the lower ones were converged saddles that lead to the products, and those were at most 0.5 eV lower.", "As a test of the program alone, VASP made r²SCAN+rVV10 single points on the same structures for 1099 steps of smaller fragments without spin. Its barriers differed from our DFT code's by a mean 0.004 eV (0.6% of their mean size), and by at most 0.03."], "outcome": "The top is a saddle that was converged on DFT's forces, with a negative curvature along its mode. DFT relaxations from its two sides gave the structures before and after it. Those could stop at 0.05 eV/Å, so either may be a shelf and no true minimum.", "top_above_the_reactants_eV": {"rev-vdW-DF2": 1.29, "r²SCAN+rVV10": 1.16, "optB88-vdW": 1.43, "RPBE": 1.44, "range": "0.28 eV, 21% of their mean size (0.27 eV without RPBE)"}, "top_above_the_free_molecule_eV": {"rev-vdW-DF2": -0.13, "r²SCAN+rVV10": -0.45, "optB88-vdW": -0.05, "RPBE": 0.59, "range": "1.04 eV, 341% of their mean size (0.40 eV without RPBE)", "signs": "differ, but only by RPBE's"}, "reaction_energy_eV": {"rev-vdW-DF2": -0.17, "r²SCAN+rVV10": -0.33, "optB88-vdW": -0.13, "RPBE": -0.05, "range": "0.28 eV, 165% of their mean size (0.20 eV without RPBE)", "signs": "agree"}, "rates": {"about": "By transition-state theory, at kT/h over the highest in free energy of the top and the two sides, with no tunnelling, diffusion or count of equivalent paths. Where two fragments meet, a constant is per site, and is to be multiplied by both coverages. The adsorbate's atoms vibrate harmonically on a rigid slab, with imaginary modes and those under 50 cm⁻¹ raised to that, which understates the entropy of what is loosely bound.", "°C": [200, 300, 400], "forward": {"rev-vdW-DF2_zero_point_change_to_the_top_eV": -0.11, "rev-vdW-DF2_prefactor_over_the_top_at_300_°C_per_s": "6.3e+12", "log10_rate_constant_per_s": {"rev-vdW-DF2": [0.1, 2.4, 4.0], "r²SCAN+rVV10": [1.5, 3.5, 5.0], "optB88-vdW": [-1.4, 1.2, 3.0], "RPBE": [-1.5, 1.1, 2.9], "range": [3.0, 2.4, 2.1], "range_without_RPBE": [2.9, 2.3, 2.0]}}, "backward": {"rev-vdW-DF2_zero_point_change_to_the_top_eV": -0.03, "rev-vdW-DF2_prefactor_over_the_top_at_300_°C_per_s": "7.3e+12", "log10_rate_constant_per_s": {"rev-vdW-DF2": [-2.4, 0.3, 2.2], "r²SCAN+rVV10": [-2.7, 0.0, 2.0], "optB88-vdW": [-3.5, -0.6, 1.5], "RPBE": [-2.7, 0.0, 2.0], "range": [1.1, 0.9, 0.7], "range_without_RPBE": [1.1, 0.9, 0.7]}}, "from_the_gas": {"about": "Of an ideal gas that is trapped at every collision, and then either leaves or takes this step, on 15 sites a nm².", "collisions_per_site_and_s_at_10_Pa": [15000.0, 14000.0, 13000.0], "log10_chance_per_collision": {"rev-vdW-DF2": [-2.4, -2.7, -2.8], "r²SCAN+rVV10": [-0.1, -0.3, -0.6], "optB88-vdW": [-3.3, -3.4, -3.4], "RPBE": [-10.2, -9.0, -8.2], "range": [10.1, 8.7, 7.6], "range_without_RPBE": [3.2, 3.1, 2.8]}}}, "in_rev-vdW-DF2": {"apart": {"C2H4*": "C to 1 Si (×2)", "CH2*": "C to 2 Si"}, "along_the_path": {"before": {"eV_against_the_top_on_the_structures_mesh": -0.58, "parting_C1–C4_Å": 1.55, "bonded": "C to 1 Co and 1 Si (×2)"}, "top": {"eV_against_the_top_on_the_structures_mesh": 0.0, "parting_C1–C4_Å": 2.25, "bonded": "C to 1 Co and 1 Si (×2)"}, "after": {"eV_against_the_top_on_the_structures_mesh": -0.89, "parting_C1–C4_Å": 3.76, "bonded": "C to 1 Co and 1 Si (×2)"}}, "at_the_top": {"bonds_to_the_slab_Å": {"C1–Si(s)": [1.92], "C1–Co(s)": [2.02], "C4–Si(s)": [1.92], "C4–Co(s)": [2.02]}, "own_bonds_Å": {"C1–H2": 1.1, "C1–H3": 1.1, "C4–H5": 1.1, "C4–H6": 1.1}, "bader_charge_e": -1.2, "bader_charges_e": {"C1": -0.72, "H2": 0.05, "H3": 0.07, "C4": -0.72, "H5": 0.07, "H6": 0.05}, "work_function_eV": {"clean": 5.09, "with_it": 4.69}, "d_band_centre_of_the_bonded_atoms_when_clean_eV": -1.17, "largest_move_of_a_slab_atom_Å": 0.2, "wavenumbers_cm-1": "264i 184 241 275 533 547 614 619 758 765 862 884 1308 1326 2974 2978 3058 3063", "structure_Å": "C1 0.00 0.00 1.47; H2 -1.07 -0.08 1.72; H3 0.62 0.22 2.35; C4 0.75 -2.12 1.47; H5 1.37 -1.90 2.35; H6 -0.12 -2.73 1.72; Co(s) 0.87 1.17 0.09; Si(s) 0.43 -1.04 -0.08; Co(s) 2.17 -2.49 0.09"}}, "notes": ["No barrier was sought between the gas and its adsorbed state."], "run_times": ["a search for a fragment's poses with the learned potential PET-MAD (96 atoms): 148 s on 16 vCPUs (Intel Xeon).", "a search for a step's saddles with the learned potential PET-MAD (96 atoms): 993 s on 16 vCPUs (Intel Xeon).", "rev-vdW-DF2 search for a saddle and its ends in our DFT code, with the learned potential PET-MAD choosing the steps (96 atoms): 1,009 s on 16 vCPUs (AMD EPYC).", "rev-vdW-DF2 relaxation of a slab in our DFT code (90 atoms): 25 s on 16 vCPUs (AMD EPYC).", "rev-vdW-DF2 single point on a slab in our DFT code, with a search for lower electronic states, 3 runs (90 to 96 atoms): 28 to 258 s each on 16 vCPUs (AMD EPYC).", "r²SCAN+rVV10 single point on a slab in our DFT code, with a search for lower electronic states, 2 runs (90 to 96 atoms): 234 to 267 s each on 16 vCPUs (Intel Xeon).", "optB88-vdW single point on a slab in our DFT code, with a search for lower electronic states, 2 runs (90 to 96 atoms): 46 to 213 s each on 16 vCPUs (Intel Xeon).", "RPBE single point on a slab in our DFT code, with a search for lower electronic states, 2 runs (90 to 96 atoms): 50 to 66 s each on 16 vCPUs (Intel Xeon).", "searches for saddles and their ends with a learned potential, and not DFT (96 atoms): 20 s on one shared H100.", "rev-vdW-DF2 force constants of an adsorbate by finite differences in our DFT code (96 atoms): 670 s on 16 vCPUs (AMD EPYC)."]}